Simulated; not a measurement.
{"formula": "W6PCl17", "space_group": "C2", "property": "electric field gradients and quadrupole couplings", "method": {"name": "r²SCAN+U+rVV10 (U = 3 eV on W)", "program": "dft", "known_error": "In our tests on 74 crystals, none a known magnet or with a U, 83 quadrupole couplings lay typically 10% from the measured ones, but small ones can be far off, and in four salts with nearly degenerate d orbitals Fe's Mössbauer splittings were mostly 1.6 to 3 times too large."}, "notes": ["The gradients are for atoms at rest. Vzz is the tensor's principal value of largest size. A coupling is the size of eQVzz/h, for the isotope's tabulated quadrupole moment Q (Stone, IAEA, INDC(NDS)-0833, 2021). A site's number counts its element's sites in the structure's order.", "Spin–orbit coupling is left out, which can move the gradients at and beside W. In our tests it moved some heavy elements' by next to nothing, and Bi's in Bi₂Se₃ by over half.", "We haven't compared a gradient at W1, W2 and W3 with measurement, so the known error doesn't cover it.", "The gradients are those of the magnetic state, whose order, uneven filling of the orbitals or slight distortion can give a site a gradient or an asymmetry that the structure's symmetry forbids. Where it makes a site's atoms differ, the largest is given. An NQR line leaves out the hyperfine field of that order, which would split it.", "The remaining notes are on the crystal's structure and ground state.", "The crystal's structure is within 0.1 Å of space group Imm2.", "The magnetic orders were compared without spin–orbit coupling, which is strong on W, and can change which is lowest.", "r²SCAN+U+rVV10 can choose the wrong magnetic order, or give one to a crystal that really has none.", "With a U, an order of the d orbitals can distort a crystal far more than it really does."], "caution": "Some of these results are doubtful; see the notes after them.", "structure": {"cell": {"a": 17.694, "b": 9.91, "c": 7.013, "beta": 113.08}, "sites": [["W", "4c", 0.0003, 0, 0.2308], ["W", "4c", 0.0871, 0.4127, 0.088], ["W", "4c", 0.1509, 0.1382, 0.1486], ["P", "2a", 0, 0.1921, 0], ["Cl", "2a", 0, 0.816, 0], ["Cl", "2b", 0, 0.1617, 0.5], ["Cl", "2b", 0, 0.8321, 0.5], ["Cl", "4c", 0.0005, 0.5162, 0.7531], ["Cl", "4c", 0.1477, 0.9683, 0.3961], ["Cl", "4c", 0.1479, 0.9699, 0.8978], ["Cl", "4c", 0.1682, 0.3054, 0.42], ["Cl", "4c", 0.1684, 0.3078, 0.9147], ["Cl", "4c", 0.1726, 0.6023, 0.1712], ["Cl", "4c", 0.2075, 0.6198, 0.7059]], "relaxed_in": "r²SCAN+U+rVV10 (U = 3 eV on W)", "starting_structure": "a calculated one from the Materials Project"}, "values": {"sites": {"W1": {"Vzz_1e21_V_per_m2": -5.11, "asymmetry": 0.45}, "W2": {"Vzz_1e21_V_per_m2": -12.3, "asymmetry": 0.26}, "W3": {"Vzz_1e21_V_per_m2": -15.1, "asymmetry": 0.85}, "P": {"Vzz_1e21_V_per_m2": 1.65, "asymmetry": 0.47}, "Cl1": {"Vzz_1e21_V_per_m2": -16.2, "asymmetry": 0.03, "Vzz_axis": "at 90° to its shortest bond (to W)", "isotope": "35Cl", "quadrupole_coupling_size_MHz": 32.0, "highest_NQR_line_MHz": 16.0}, "Cl2": {"Vzz_1e21_V_per_m2": -13.9, "asymmetry": 0.65, "Vzz_axis": "at 90° to its shortest bond (to W)", "isotope": "35Cl", "quadrupole_coupling_size_MHz": 27.5, "highest_NQR_line_MHz": 14.7}, "Cl3": {"Vzz_1e21_V_per_m2": -13.8, "asymmetry": 0.52, "Vzz_axis": "at 90° to its shortest bond (to W)", "isotope": "35Cl", "quadrupole_coupling_size_MHz": 27.3, "highest_NQR_line_MHz": 14.3}, "Cl4": {"Vzz_1e21_V_per_m2": -13.6, "asymmetry": 0.5, "Vzz_axis": "at 89° to its shortest bond (to W)", "isotope": "35Cl", "quadrupole_coupling_size_MHz": 27.0, "highest_NQR_line_MHz": 14.0}, "Cl5": {"Vzz_1e21_V_per_m2": -15.3, "asymmetry": 0.05, "Vzz_axis": "at 88° to its shortest bond (to W)", "isotope": "35Cl", "quadrupole_coupling_size_MHz": 30.2, "highest_NQR_line_MHz": 15.1}, "Cl6": {"Vzz_1e21_V_per_m2": -16.0, "asymmetry": 0.09, "Vzz_axis": "at 89° to its shortest bond (to W)", "isotope": "35Cl", "quadrupole_coupling_size_MHz": 31.6, "highest_NQR_line_MHz": 15.8}, "Cl7": {"Vzz_1e21_V_per_m2": -14.3, "asymmetry": 0.46, "Vzz_axis": "at 89° to its shortest bond (to W)", "isotope": "35Cl", "quadrupole_coupling_size_MHz": 28.2, "highest_NQR_line_MHz": 14.6}, "Cl8": {"Vzz_1e21_V_per_m2": -14.6, "asymmetry": 0.44, "Vzz_axis": "at 88° to its shortest bond (to W)", "isotope": "35Cl", "quadrupole_coupling_size_MHz": 28.8, "highest_NQR_line_MHz": 14.9}, "Cl9": {"Vzz_1e21_V_per_m2": 14.4, "asymmetry": 0.21, "Vzz_axis": "towards a neighbouring W", "isotope": "35Cl", "quadrupole_coupling_size_MHz": 28.5, "highest_NQR_line_MHz": 14.4}, "Cl10": {"Vzz_1e21_V_per_m2": 14.9, "asymmetry": 0.43, "Vzz_axis": "towards a neighbouring W", "isotope": "35Cl", "quadrupole_coupling_size_MHz": 29.4, "highest_NQR_line_MHz": 15.1}}}, "ground_state": {"method": "r²SCAN+U+rVV10", "program": "dft", "energy_above_hull_meV_per_atom": 137, "magnetic_order": "antiferromagnetic"}, "notes_on_the_results": {"notes": ["By Löwdin's projections, Cl1's p orbital along the axis of Vzz holds 1.93 electrons, and the two across it 1.69 each on average; Cl5's p orbital along the axis of Vzz holds 1.92 electrons, and the two across it 1.68 each on average; Cl6's p orbital along the axis of Vzz holds 1.92 electrons, and the two across it 1.67 each on average. These counts move charge from anions to cations, so they compare only between sites with like neighbours, and to about 0.03 electron. In our tests such counts followed large changes of a gradient, but not always those of about 10%.", "Where the asymmetry is near 1, Vzz's sign and axis say little.", "The remaining notes are on the crystal's structure and ground state.", "The crystal's relaxation began in space group Imm2 with 24 atoms in the primitive cell, and didn't keep that symmetry.", "The lowest calculated mixture of competing phases rests on the fitted energy of W, with which that metal's compounds are usually off by 0.1 eV for each of its atoms, and seldom by over 0.3. Alloys and other metal-rich compounds of W are left out in r²SCAN+U+rVV10, and one of them might lower the mixture.", "The electrons with a U may settle in several states, and this is the lowest that a search found in this cell.", "The gap in r²SCAN+U+rVV10 may be too narrow, but a U on Mo or W can also open a gap in a crystal that is really a metal.", "A U works against bonds between atoms of Mo or W, and favours moments in their place: in our tests with r²SCAN, it removed the pairs of MoO₂'s measured structure, and took the real La₂Mo₂O₇ from 9 to 67 meV per atom above the hull. Here such atoms have moments and lie near enough to bond, so those moments, the structure and any gap may be false, and the crystal may seem more stable than it is."]}, "run_times": {"this_property": ["r²SCAN+U+rVV10 single point with electric field gradients (48 atoms, 48 k-points, spin-polarised): 5.8 min on 16 vCPUs (AMD EPYC).", "r²SCAN+U+rVV10 single point (48 atoms, 48 k-points, spin-polarised): 6.5 min on 16 vCPUs (AMD EPYC).", "Together these used 3.3 vCPU-hours."]}}